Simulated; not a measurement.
{"formula": "Tm6Ni2Ga", "space_group": "Immm", "property": "surface energy and work function", "of": {"face": "(1 0 1)", "terminations": ["Ga, with TmNi at 0.85 Å beneath it as cut", "TmNi, with 2 Tm at 0.59 Å beneath it as cut"]}, "method": {"name": "r²SCAN on a slab", "program": "our DFT code", "known_error": "In our r²SCAN tests, work functions were 0.2 eV too low on average and up to 0.7 (37 faces of 16 crystals), and five elements' mean surface energies within 21% of measurement; compounds' are untested."}, "notes": ["The slab has no spin, so any moment that Ni would take up at the face is left out.", "The surface stress is rough: in our test on one face of a metal, it went from 0.8 to 1.9 N/m with the mesh and the thickness.", "The cut breaks 19.2 Tm–Tm (3.43 to 3.60 Å), 9.6 Tm–Ga (3.16 to 3.59 Å), 6.4 Tm–Ni (2.85 Å) and 1.6 Ni–Ni (2.37 Å) bonds per nm², for the two new faces together.", "The slab's two sides differ, so its energy and stress are their means, and any pair of numbers is in the order of the terminations.", "The slab is bare and stoichiometric. A learned potential (PET-OMat) chose its cut and starting positions, from which r²SCAN relaxed it, with its middle held. A reconstruction may have been missed, and no other thickness was tried.", "The remaining notes are on the crystal's structure and ground state.", "Tm is calculated as trivalent, with its 4f electrons held in the core, so their moment and levels are left out. Its PAW file is pslibrary's, regenerated with an added f projector that was set by agreement with VASP."], "structure": {"cell": {"a": 9.12, "b": 9.38, "c": 9.688}, "sites": [["Tm", "8l", 0, 0.3026, 0.2354], ["Tm", "8m", 0.1943, 0, 0.1726], ["Tm", "8n", 0.2837, 0.3202, 0], ["Ni", "4g", 0, 0.151, 0], ["Ni", "4i", 0, 0, 0.3778], ["Ga", "2b", 0, 0.5, 0.5], ["Ga", "2d", 0.5, 0, 0.5]], "relaxed_in": "r²SCAN", "starting_structure": "a calculated one from the Materials Project", "slab": {"atoms": 36, "thickness_A": 13.3, "surface_cell": {"a": 8.14, "b": 8.14, "gamma": 70.4}}}, "values": {"mean_surface_energy_J_per_m2": 1.27, "work_function_eV": [3.93, 3.34], "mean_tensile_surface_stress_averaged_over_directions_N_per_m": 0.5, "outer_atoms_move_out_from_slab_middle_A": [{"Ga": -0.46}, {"Tm": -0.01, "Ni": -0.15}]}, "ground_state": {"method": "r²SCAN", "program": "our DFT code", "energy_above_hull_meV_per_atom": 0, "magnetic_order_without_4f_moments": "none"}, "notes_on_the_results": {"notes": ["Another cut of this face gives 1.25 J/m²."]}, "run_times": {"this_property": ["The learned potential PET-OMat, first guess at the structure, which DFT may not use (18 atoms): 11 s on 4 vCPUs (AMD EPYC).", "The learned potential PET-OMat, screening and relaxations of candidate slabs, 3 runs (at most 112 atoms): from 82 s (1 face) to 5.3 min (13 faces) on 16 vCPUs (AMD EPYC), summing to 8.1 min.", "Our DFT code, r²SCAN relaxation in a fixed cell, 5 runs (cell with vacuum): from 70 s (54 atoms, 16 k-points, 6 steps) to 10 min (72 atoms, 15 k-points, 6 steps) on 16 vCPUs, summing to 18 min.", "Our DFT code, r²SCAN single point, 10 runs: from 71 s (54 atoms, 36 k-points, cell with vacuum) to 8.7 min (72 atoms, 28 k-points, cell with vacuum) on 16 vCPUs, summing to 40 min.", "Together these used 18 vCPU-hours.", "These runs were for 5 cuts of its faces together."]}}